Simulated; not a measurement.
{"formula": "NiCr2Te6", "space_group": "P-31m", "property": "magnetocrystalline anisotropy and orbital moments", "method": {"name": "r²SCAN with spin–orbit coupling, in the projected form, by second variation, summed by tetrahedra", "program": "dft", "known_error": "On 20 ferromagnetic metals in our tests, given their measured structures and orders, it had the measured easy direction for 16 and the anisotropy constant within a factor of two for 10, but another order can reverse its sign. r²SCAN has no unique form for spins that can tilt. On 60 random magnets with small cells, in the DFT code but with smearing, older PAW data and coarser k-meshes, the spin–orbit part in its multicollinear form, which we trust less, differed from the projected form's by a median of 21%, and had the other sign for 6. In the projected form, second variation came within 10% of self-consistent runs for 56 of the 58 of those that had both."}, "notes": ["These values belong to the calculated collinear order, which may well not be the real one, and another order would have others.", "The anisotropy is for 0 K, and includes the dipolar energy. We haven't tested the orbital moments against measurements.", "The remaining notes are on the crystal's structure and ground state.", "r²SCAN+rVV10 can give a metal moments that are too large, or that the real one lacks, and can choose the wrong order."], "values": {"anisotropy_constant_MJ_per_m3": -1.26, "anisotropy_energy_meV_per_magnetic_atom": -0.9, "easy_plane_at_right_angles_to": "c", "direction_is_clear_of_the_k_point_error": true, "orbital_moments_μB": {"spins along c": {"Cr": 0.016, "Te": 0.01}, "spins along [1 −1 0]": {"Cr": 0.002, "Te": 0.012}}}, "structure": {"cell": {"a": 6.731, "c": 5.836}, "sites": [["Ni", "1a", 0, 0, 0], ["Cr", "2c", "1/3", "2/3", 0], ["Te", "6k", 0.3222, 0, 0.2447]], "relaxed_in": "r²SCAN+rVV10", "starting_structure": "a calculated one from the Alexandria database"}, "ground_state": {"method": "r²SCAN+rVV10", "program": "dft", "energy_above_hull_meV_per_atom": 39, "magnetic_order": "antiferromagnetic"}, "notes_on_the_results": {"notes": ["In the calculated order, spins are parallel out to 3.89 Å, and opposed in all of the Cr–Cr pairs at 5.84 Å and in none at 6.73 Å. The real crystal's pattern can be another.", "Spin–orbit coupling is added to the collinear state by second variation. In r²SCAN the spin moments within atomic spheres are Ni ±0.21, Cr ±3.02, Te ±0.11 μB.", "The spins lie in the plane at right angles to c. Along c they cost 0.90 meV per magnetic atom more, so K = −1.26 MJ/m³, to within about 0.14 from the k-points and how they are summed.", "In meV per magnetic atom, the energy along [1 −1 0] less that along c is made of −0.81 from spin–orbit coupling in second variation with smearing, −0.05 from removing the smearing and −0.04 from the dipolar fields between the atoms (without a sample's shape). Half the change in each element's spin–orbit energy is Ni −0.04, Cr −0.03, Te −0.99. That splits what two elements cause together equally between them, and would add up to the first part if second order were exact.", "Orbital moments are means over a site's atoms, projected on orthogonalised (Löwdin) atomic orbitals, in second variation, and positive where parallel to the atom's spin.", "The dipolar part is summed over the spin density of the run without spin–orbit coupling. It leaves out each atom's field on itself, taking an atom to be all the points that lie nearest to it.", "In its projected form, r²SCAN sees the spin density only along the direction that is being tested, so a tilt of the spins away from that direction has no exchange field.", "The finest k-mesh has 3,888 points. The directions' energies are summed on it by tetrahedra, which have no smearing but converge more slowly with the k-mesh. The density, the spin and orbital moments and the elements' shares have a Gaussian smearing of 0.1 eV. The PAW data and the cutoff, of 528 eV, are the defaults of the DFT code."]}, "run_times": {"this_property": ["r²SCAN single point (18 atoms, 144 k-points, spin-polarised): 23 s on 8 vCPUs (Intel Xeon).", "NumPy and SciPy, dipolar sum over the spin density: 7 s on 8 vCPUs (Intel Xeon).", "r²SCAN single point with force-theorem magnetic anisotropy, continued from the converged state, 2 runs (18 atoms, 144 k-points, spin-polarised): 4.3 min (1,152-point k-mesh for the non-self-consistent bands) and 12 min (3,888-point k-mesh for the non-self-consistent bands) on 8 vCPUs (Intel Xeon).", "Together these used 2.2 vCPU-hours."]}}